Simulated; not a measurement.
{"formula": "La3Pd2Sb4", "space_group": "C2/m", "property": "Mössbauer parameters", "of": {"nucleus": "121Sb"}, "method": {"name": "r²SCAN+rVV10", "program": "dft", "known_error": "In our tests its isomer shifts missed 16 measured ones by 0.5 mm/s on average, and its quadrupole couplings missed 83 measured ones of various elements, three of them Sb's, by 10% in the median."}, "notes": ["The parameters are for atoms at rest. Velocities are for the γ ray of 37.13 keV. The coupling is eQVzz, for the ground level's tabulated quadrupole moment Q of −543 mb (Stone, IAEA, INDC(NDS)-0833, 2021). A site's number counts its element's sites in the structure's order.", "The isomer shift is against InSb, from the density at the nucleus by a straight line that is fitted to the measured shifts of 16 sites. In our tests that line put InSb itself at +0.47 mm/s, and not at zero. How well it ranks similar crystals hasn't been tested.", "Spin–orbit coupling is left out, which can move the gradients at and beside Sb. In our tests it moved some heavy elements' by next to nothing, and Bi's in Bi₂Se₃ by over half."], "structure": {"cell": {"a": 11.702, "b": 4.697, "c": 9.246, "beta": 108.64}, "sites": [["La", "2a", 0, 0, 0], ["La", "4i", 0.3665, 0, 0.2923], ["Pd", "4i", 0.3118, 0, 0.5971], ["Sb", "4i", 0.0797, 0, 0.3992], ["Sb", "4i", 0.3036, 0, 0.8925]], "relaxed_in": "r²SCAN+rVV10", "starting_structure": "a calculated one from the Alexandria database"}, "values": {"sites": {"Sb1": {"isomer_shift_mm_per_s": 0.96, "quadrupole_coupling_mm_per_s": -11.24, "Vzz_1e21_V_per_m2": 25.6, "asymmetry": 0.15, "Vzz_axis": "at 68° to its shortest bond (to Pd)"}, "Sb2": {"isomer_shift_mm_per_s": 0.27, "quadrupole_coupling_mm_per_s": -11.87, "Vzz_1e21_V_per_m2": 27.1, "asymmetry": 0.08, "Vzz_axis": "at 21° to its shortest bond (to Pd)"}}, "mean_isomer_shift_mm_per_s": 0.62}, "ground_state": {"method": "r²SCAN+rVV10", "program": "dft", "energy_above_hull_meV_per_atom": 99, "magnetic_order": "none"}, "notes_on_the_results": {"notes": ["By Löwdin's projections, Sb1's valence shell holds 1.56 s and 3.56 p electrons, of which the p orbital along the axis of Vzz holds 1.01 electrons, and the two across it 1.27 each on average; Sb2's valence shell holds 1.58 s and 3.67 p electrons, of which the p orbital along the axis of Vzz holds 1.11 electrons, and the two across it 1.28 each on average. These counts move charge from anions to cations, so they compare only between sites with like neighbours, and to about 0.03 electron. In our tests such counts followed large changes of a gradient, but not always those of about 10%. In a few test crystals an s electron was worth about −19 mm/s of shift, and a p electron +1."]}, "run_times": {"this_property": ["r²SCAN+rVV10 single point with electric field gradients, 2 runs (9 atoms): 31 s (810 k-points) and 47 s (1,728 k-points) on 16 vCPUs (AMD EPYC).", "r²SCAN+rVV10 single point (9 atoms, 450 k-points): 19 s on 16 vCPUs (AMD EPYC).", "Together these used 26 vCPU-minutes."]}}